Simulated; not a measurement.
{"formula": "LaCuPb", "space_group": "P6_3/mmc", "property": "phonon-limited electrical resistivity", "method": {"name": "An attempt at harmonic phonons and their coupling to the electrons by linear response in PBEsol, with spin–orbit coupling", "program": "dft", "known_error": "In our tests on 16 heavy metals it gave 0.6 to 1.3 times the measured resistivities, and typically 0.85 times."}, "notes": ["The second relaxation has no spin–orbit coupling.", "It's in PBEsol since we don't run r²SCAN's linear response with spin–orbit coupling.", "The remaining notes are on the crystal's structure and ground state.", "A real form can lie above another if it is made at high pressure or temperature. DFT can also misrank two forms, as r²SCAN puts rutile above anatase, and hcp Co above bcc."], "values": {"resistivity_300K_microohm_cm": null}, "structure": {"cell": {"a": 4.641, "c": 8.328}, "sites": [["La", "2a", 0, 0, 0], ["Cu", "2c", "1/3", "2/3", 0.25], ["Pb", "2d", "1/3", "2/3", 0.75]], "relaxed_in": "r²SCAN", "starting_structure": "a calculated one from the Materials Project"}, "ground_state": {"method": "r²SCAN", "program": "dft", "energy_above_hull_meV_per_atom": 33, "magnetic_order": "none"}, "notes_on_the_results": {"notes": ["No value is given. In PBEsol it has an imaginary harmonic phonon, of 8.0i meV at Γ. The crystal may distort, or be held by its atoms' own motion, or the functional may be wrong. In that phonon, Cu has 89% of the atoms' mean square displacement and Pb 11%. That displacement is 100% along c. Of the mean square motion between Cu and its nearest neighbours (Pb), nearly all is across the bonds. For the linear response, the crystal was first relaxed again in PBEsol, where its volume is 4.2% smaller and its cell's proportions change by 3%.", "The remaining notes are on the crystal's structure and ground state.", "The crystal lies 33 meV per atom above another structure of this formula, one from Alexandria in space group F-43m.", "Spin–orbit coupling takes the ground state's density of states at the Fermi level from 0.16 to 0.19 per eV per atom."]}, "run_times": {"this_property": ["PBEsol single point, 2 runs (6 atoms): 7 s (75 k-points) and 10 s (726 k-points) on 4 vCPUs (Intel Xeon).", "PBEsol relaxation (6 atoms, 320 k-points, 5 steps): 18 s on 4 vCPUs (Intel Xeon).", "PBEsol+SOC DFPT electron–phonon coupling with its ground state, Boltzmann resistivity and Eliashberg equations, stopped early after an imaginary phonon (6 atoms, 144 k-points, 18-point q-mesh): 2.4 min on 60 vCPUs (Intel Xeon).", "Together these used 2.4 vCPU-hours."]}}